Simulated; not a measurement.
{"formula": "Cd2SeS", "space_group": "P-4m2", "property": "point defect", "of": {"defect": "interstitial S"}, "method": {"name": "HSE06 supercell at one k-point, with the atoms held where r²SCAN+rVV10 left them after a search in PBEsol, and corrected for its size", "program": "VASP 6.6.1, with our DFT code for the band gap and the permittivities, and pydefect 0.10.1 for the correction"}, "notes": ["Charges from +2 to −2 were calculated, in a supercell of 48 atoms whose images lie 11.2 Å apart. There, at one mean-value k-point, away from Γ, VASP relaxed 18 defect structures with PBEsol, and then, with r²SCAN+rVV10, the best at each charge that the defect held. A relaxation stops, often at its first step in the second functional, once it is predicted to gain under 4 meV more in the first or 8 meV in the second, and that gain is counted. One that runs out of steps may have up to 50 meV left. The size correction (after Kumagai and Oba) uses a static permittivity of 9.4.", "Each charge's spin was chosen at a k-point that splits degenerate levels, and in PBEsol unless another came close there, so a higher one may be the true one. Only its likeliest places were calculated, so a lower one may have been missed. Only the nearest neighbours are listed, so longer bonds may be left out.", "The remaining notes are on the crystal's structure and ground state.", "The gap in r²SCAN+rVV10 is typically 20 to 30% too narrow, by our tests."], "caution": "Some of these results are doubtful; see the notes after them.", "values": {"host_band_gap_eV": 1.76, "stable_charges": [2, 1, 0], "transition_levels": [{"charges": "+2/+1", "above_valence_band_eV": 0.07, "below_conduction_band_eV": 1.69}, {"charges": "+1/0", "above_valence_band_eV": 0.48, "below_conduction_band_eV": 1.28}]}, "structure": {"cell": {"a": 4.226, "c": 5.973}, "sites": [["Cd", "2g", 0, 0.5, 0.2621], ["Se", "1a", 0, 0, 0], ["S", "1c", 0.5, 0.5, 0.5]], "relaxed_in": "r²SCAN+rVV10", "starting_structure": "a calculated one from the Open Quantum Materials Database"}, "ground_state": {"method": "r²SCAN+rVV10", "program": "our DFT code", "energy_above_hull_meV_per_atom": 7, "magnetic_order": "none"}, "notes_on_the_results": {"notes": ["VASP then ran HSE06 on three of the defect's structures and on the perfect cell, with the atoms held. Those are the states that were stable in r²SCAN or might become so, and the hybrid hasn't tested any other charge. The valence-band top is the perfect cell's highest level, moved by r²SCAN's step from its k-point to the true top, and the gap of 1.8 eV is HSE06's by our DFT code.", "As the Fermi level rises through the gap, the defect's charge goes from +2 to +1, then 0. (+2/+1) lies 0.07 eV above the valence-band top and 1.69 eV below the conduction-band bottom. (+1/0) lies 0.48 eV above the valence-band top and 1.28 eV below the conduction-band bottom. No negative state was found to be stable in the gap.", "Counting from the valence-band top, the study from r²SCAN+rVV10's energies, in the same gap, has (+1/0) at 0.48 eV.", "At a charge of 0, it has 1 S at 2.09 Å and 2 Cd at 2.51 to 2.54 Å, and one S atom has moved 1.1 Å away from it. At a charge of +1, with one unpaired electron and 74% of the atoms' spin on two S, it has 1 S at 1.99 Å, and one S atom has moved 1.0 Å away from it. At a charge of +2, it has 2 Se at 2.26 Å and 1 Cd at 2.62 Å, and one Cd atom has moved 1.4 Å away from it.", "That near the valence-band top, and at so high a charge, (+2/+1) may not lie in the gap at all, given the error of the correction for the cell's size."], "on_the_method": {"known_error": "This sort of defect wasn't checked systematically, but donors' levels deeper than 0.1 eV were 0.3 eV from measured ones on average, and anion vacancies' 0.5 eV."}}, "run_times": {"this_property": ["Our DFT code, r²SCAN single point, 2 runs (4 atoms): 4 s (96 k-points) and 8 s (392 k-points) on 4 vCPUs (AMD EPYC).", "Our DFT code, r²SCAN single point with band energies, 2 runs (4 atoms, 96 k-points): 6 s (bands at 3 k-points) and 7 s (bands at 78 k-points) on 4 vCPUs (AMD EPYC).", "Our DFT code, HSE06 single point with band energies (4 atoms, 245 k-points, bands at 1 k-point): 75 s on 16 vCPUs (Intel Xeon).", "Our DFT code, r²SCAN single point with band energies (4 atoms, 245 k-points, bands at 4 k-points): 10 s on 4 vCPUs (Intel Xeon).", "Our DFT code, r²SCAN DFPT Γ-point phonons, permittivity and Born charges with their ground state (4 atoms, 216 k-points, 1,000-point k-mesh for the density and further k-points of its own for the field's response): 3.3 min on 4 vCPUs (Intel Xeon).", "pydefect, finite-size charge corrections, 20 runs: 2 to 3 s each on 4 vCPUs, summing to 45 s.", "Its runs, timed or not, include those on the perfect crystal, and the semilocal search for the defect's structures."]}}